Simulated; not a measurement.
{"formula": "CaNi2Sb", "space_group": "R-3m", "property": "plasma frequency and Fermi velocity", "method": {"name": "r²SCAN", "program": "The DFT code and BoltzTraP2 26.3.1", "known_error": "In our tests on 28 metals, its plasma frequencies missed the measured ones by 13% in the median and were mostly too high, most of all in the magnets Fe and FeSn, at 1.7 and 2.6 times the measured."}, "notes": ["BoltzTraP2 interpolated the bands from 280 irreducible k-points. The sums over the Fermi surface are at 300 K, without spin–orbit coupling. The plasma frequency is Drude's, unscreened. All electrons are taken to have one mean free path λ, which isn't calculated. Correlations that make electrons heavier are left out."], "structure": {"cell": {"a": 4.288, "c": 14.661}, "sites": [["Ca", "3a", 0, 0, 0], ["Ni", "6c", 0, 0, 0.1915], ["Sb", "3b", 0, 0, 0.5]], "relaxed_in": "r²SCAN", "starting_structure": "a calculated one from the Alexandria database"}, "values": {"plasma_frequency_eV": 4.69, "rms_fermi_velocity_1e5_m_per_s": 5.38, "resistivity_times_mean_free_path_1e-16_ohm_m2": 13.5, "lowest_plasma_frequency_eV": 1.91, "highest_plasma_frequency_eV": 5.58, "resistivity_times_mean_free_path_along_best_axis_1e-16_ohm_m2": 9.89, "resistivity_times_mean_free_path_along_worst_axis_1e-16_ohm_m2": 48.3}, "ground_state": {"method": "r²SCAN", "program": "dft", "energy_above_hull_meV_per_atom": 137, "magnetic_order": "none"}, "notes_on_the_results": {"notes": ["The plasma frequency is 5.58 eV in the ab plane and 1.91 along c, with a root mean square of 4.69. On their own k-mesh, these sums have 0.56 states per eV and atom at the Fermi level.", "The resistivity times λ is 9.89 × 10⁻¹⁶ Ω m² in the ab plane and 48.3 along c, with a harmonic mean of 13.5."]}, "run_times": {"this_property": ["r²SCAN single point with band energies, 3 runs (4 atoms, 675 k-points): from 16 s (bands at 146 k-points) to 22 s (bands at 280 k-points) on 4 vCPUs (Intel Xeon), summing to 56 s.", "BoltzTraP2, band interpolation and Boltzmann transport, 2 runs (4 atoms, 3 bands): 5 s (280 irreducible k-points) and 6 s (146 irreducible k-points) on 4 vCPUs (AMD EPYC).", "Together these used 4.5 vCPU-minutes."]}}